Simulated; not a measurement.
{"formula": "CsPuGeSe3", "space_group": "P2_1/m", "property": "band gap", "method": {"name": "HSE06, without phonons or spin–orbit coupling", "program": "dft", "known_error": "We have no test on such magnets, and in our tests on four magnetic dioxides of actinides HSE06 missed the measured gap by 0.3 eV on average."}, "notes": ["The least direct gap is taken within one spin.", "HSE06 with spin–orbit coupling isn't set up here for magnets.", "Spin–orbit coupling, which is left out, splits a partly filled f shell, and may change this gap markedly.", "The remaining notes are on the crystal's structure and ground state.", "A partly filled 5f shell has several states in r²SCAN, and a calculation can end in one that is up to 0.1 eV per atom above the lowest, with another gap and another ranking of the magnetic orders.", "r²SCAN puts the filled 5f levels of plutonium too high and the empty ones too low, so the real gap may be much wider than r²SCAN's.", "The ground state's two gaps alone don't show whether spin–orbit coupling has inverted the bands.", "r²SCAN+rVV10 can choose the wrong magnetic order, or give one to a crystal that really has none."], "caution": "The crystal's structure or ground state is in some doubt; see the notes after the results.", "structure": {"cell": {"a": 9.092, "b": 4.085, "c": 11.572, "beta": 110.61}, "sites": [["Cs", "2e", 0.2402, 0.25, 0.2842], ["Pu", "2e", 0.64, 0.25, 0.1583], ["Ge", "2e", 0.1245, 0.25, 0.5578], ["Se", "2e", 0.1117, 0.25, 0.7648], ["Se", "2e", 0.5992, 0.25, 0.8988], ["Se", "2e", 0.682, 0.25, 0.4236]], "relaxed_in": "r²SCAN+rVV10", "starting_structure": "a calculated one from the Alexandria database"}, "values": {"band_gap_eV": 1.23, "gap_type": "between opposite spins", "valence_top_at": "Γ", "conduction_bottom_at": "Γ", "least_direct_gap_eV": 1.28, "least_direct_gap_at": "Γ", "band_gap_with_spin_orbit_eV": null}, "ground_state": {"method": "r²SCAN+rVV10", "program": "dft", "energy_above_hull_meV_per_atom": 48, "band_gap_eV": 0.54, "band_gap_with_spin_orbit_eV": 0.34, "magnetic_order": "ferromagnetic", "kind_of_order_is_decided_in_this_method": false}, "notes_on_the_results": {"notes": ["The valence top is in the majority spin, and the conduction bottom in the other.", "The remaining notes are on the crystal's structure and ground state.", "The ground state's moments on plutonium are the spins alone, without the orbital moments that spin–orbit coupling brings. The real moments on plutonium, and their order, may be quite different, or they may vanish.", "The magnetic order is undecided, since the lowest states are too close to rank with confidence.", "The gap depends on the order: in r²SCAN+rVV10 and on the same k-points, another state, with opposed spins and no net moment, has a gap that is 0.07 eV wider."]}, "run_times": {"this_property": ["HSE06 single point with band energies, 2 runs (12 atoms, 24 k-points, bands at 6 k-points, spin-polarised): 25 to 38 min each on 16 vCPUs (Intel Xeon).", "PBEsol+U single point, with its SCF unconverged (12 atoms, 8 k-points, spin-polarised): 1.8 min on 4 vCPUs (Intel Xeon).", "PBEsol+U single point, 6 runs (12 atoms, 8 k-points, spin-polarised): 28 s to 8.4 min each on 4 vCPUs (Intel Xeon), summing to 19 min.", "PBEsol+U single point (12 atoms, 8 k-points, spin-polarised): 93 s on 16 vCPUs (Intel Xeon).", "PBEsol+U search for the lowest filling of the orbitals (12 atoms, 8 k-points, spin-polarised, light settings): 8.2 min on 4 vCPUs (Intel Xeon).", "Together these used 19 vCPU-hours."]}}